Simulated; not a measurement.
{"subject": "A step of wet etching: the Al–N bond of Al(OH)₂(H₂O)–NHAl(OH)₂(H₂O), attacked in water by H₂PO₄⁻, with 3 further water molecules", "context": "The cluster is a free molecule that stands for one site of AlN, with no lattice to hold it. A metal starts with at most four neighbours here, fewer than it has in many solids, and so may react far more easily than its film. Its levels include its uptake of water, which is taken to be fast, so they aren't like for like with a nonmetal's. It can take up only the case's own few waters, which it shares with any second metal, so it may still have too few. The etchant is met in hot phosphoric acid. Clusters and etchants are crossed systematically, so this needn't be a workable etch, and one step's rate isn't a film's etch rate.", "cluster_smiles": "[OH][Al]([OH])(<-[OH2])[NH:2][Al:1]([OH])([OH])<-[OH2]", "etchant_smiles": "[O-:3]P(O)(O)=O", "numbered_atoms": "1 is the centre, 2 leaves it, and 3 or an atom like it attacks. Protons on N, O, S and halogens are free to move, so the names are of the starting forms.", "total_charge": -1, "method": {"search": "A learned potential (OrbMol-v2), with a correction for the solvent that we fitted to DFT, searched at random for the complexes, intermediates and saddles, with protons passing directly or by way of the other molecules. It kept only paths on which the named etchant breaks the named bond, though a water may bind the centre too, and which leave the cluster's other bonds whole. So an attack by another of the molecules, on another bond or on a capping group may be faster. It also left out structures with a further bridge to a metal, which can be much lower. Most of that search ran on a quicker network that we taught to copy the potential, which then refined the lowest. A second search tried more of the waters on each metal, and other ways of sharing them and their protons, at the minima and saddles of the likelier paths, and a third did so again at those that then seemed to decide the barrier. DFT converged those that seemed clearly lower, and ωB97M-V chose among them. B3LYP-D4 binds each of a metal's ligands about 10 kJ/mol more weakly than ωB97M-V. That, and its liking for H₃O⁺, were then allowed for in choosing those forms, the paths and the side wells. All structures are closed shells, so no path by way of radicals, or of the solid's own electrons and holes, was searched.", "structures_and_vibrations": "B3LYP-D4 in PySCF, in a C-PCM continuum of water with SMD's radii (but at least 2 Å for metals), then converged the lowest candidates, followed each saddle downhill to both its ends by relaxations in short steps, and gave the vibrations, by differences of its forces. Its basis is def2-SVP on H to F, and def2-TZVP on heavier atoms without the main groups' f functions, with diffuse functions on N, chalcogens and halogens. Every structure, vibration and energy here is from DFT or beyond. ", "energies": "Final energies are single points by PySCF, in the def2-TZVPD basis with density fitting, in SMD's continuum of water at 25 °C, with SMD18's radii for Br and I and at least 2 Å for each metal. Elements past Kr have def2's scalar-relativistic core potentials, and there is no other relativity, no spin–orbit coupling and no counterpoise correction. The second continuum is C-PCM, with 1.2 times the van der Waals radii (1.32 Å for H, and at least 2.4 Å for metals) and no surface tensions. The values in a vacuum are on the same structures. There most ions with two or more negative charges don't bind their last electrons, which only the basis holds in. CCSD(T) is a composite estimate of its basis limit in a vacuum, with ωB97M-V's solvation energy added: Hartree–Fock in quadruple zeta, MP2's correlation extrapolated from triple and quadruple zeta (both by PySCF), and Psi4's DLPNO-CCSD(T) less its local MP2 in triple zeta, with its normal cut-offs, but for a tight one on pairs and looser ones on triples. The bases are jun-cc-pV(n+d)Z for H, B to F and Al to Cl, cc-pwCVnZ for the d block, and aug-cc-pwCVnZ less its highest diffuse shell for the heavier p block, with core potentials from Cu on. The d block's outer cores and the heavier p block's d shells are correlated, and other cores are frozen. On 14 small reactions of ours, the local approximation was 0.014 eV (0.6% of their mean size) from canonical CCSD(T) on average, and at most 0.04 eV (3%), and bound every complex a little too weakly.", "charges_and_bond_orders": "Charges, Wiberg's bond orders (both in intrinsic atomic orbitals) and frontier levels are ωB97M-V's in SMD. Atoms are numbered by their lines in that point's own structure, and angles are in degrees.", "free_energies": "A free energy adds to each method's energy the zero-point and thermal terms of a rigid rotor and harmonic oscillator, with Grimme's free-rotor entropy for soft modes, at 1 mol/L. Each state is the lowest arrangement that was found for it, with no symmetry number or entropy of conformers, so values are for one bond. Changes of conformer and of hydrogen bonds, the moves of protons away from an intermediate's centre or within the reactants' and products' complexes, and a metal's uptake of water are all taken to be fast.", "barriers_and_rates": "The barrier is the largest rise in free energy along the path, from the separate reactants, their complex, or any intermediate that is reached before that rise's top. B3LYP-D4, with estimated thermal terms, judges which minima off the path are so reached. But where such a minimum seemed deep enough to raise the barrier, and its way in lay within about 30 kJ/mol of that top, ωB97M-V at 25 °C settles it for all methods. Every method's barrier is along the path that is lowest by ωB97M-V, which needn't be its own lowest. Rates are Eyring's, with no tunnelling or recrossing. The continuum is that of pure water at 25 °C at every temperature, which is a rough stand-in for a hot or concentrated bath, and its own entropy is counted in the energy. Bringing molecules together costs a gas's entropy here, so a barrier from the separate reactants probably grows too fast with temperature, by roughly 15 kJ/mol in 100 K, and these rates give no reliable activation energy."}, "known_errors": "These calculations missed their check against measurements, in every method. On 31 measured rates of molecules in water, ωB97M-V's barriers are 13 kJ/mol (17%) off on average, which is over a hundredfold in rate. It orders 49 of 53 clearly different pairs of molecules' rates rightly, but its differences are about as far off as the measured ones are large. Against 19 etch rates of Si, Ge and their compounds, each taken as one site's barrier, it's 27 kJ/mol (30%) off, and orders only 16 of 21 clear pairs rightly, so it doesn't predict selectivities. Its 22 activation energies are 30 kJ/mol (51%) too low on average. No molecule tested an oxidation, fluoride's attack on Si, or any bond of Si or Ge but Si–O, and nothing tested HfO₂, ZrO₂, a low-k film or any III–V compound but AlN. For metals, ωB97M-V's barriers are 15 kJ/mol (29%) too low on average for eight exchanges on dissolved Al and Ga. Against nine etch rates of metals' oxides they are 44 (54%) too low, and order only 8 of 14 clear pairs rightly. In our own tests, three new searches in place of the one, with an earlier and less thorough way of following them up, moved 102 barriers by 4 kJ/mol (6%) on average, 13 of them by over 10, and by at most 26. Converging and vibrating the structures again in a triple-zeta basis on every atom moved 21 smaller cases' barriers by 1.2 kJ/mol (1.4%) on average, and by at most 4. The forces leave out the grid's response. Adding it, on a finer grid, moved 34 structures' free energies by 0.3 kJ/mol on average (0.4% of a typical barrier), and by at most 3.", "separate_reactants": {"about": "The zero of every level is the cluster alone at 1 mol/L, and the etchant together with its waters at 1 mol/L, each in the continuum. The cluster's form has NH₂(Al)(Al) and OH(Al) in place of the named form's NH(Al)(Al) and OH₂(Al), since none was found that is clearly lower by ωB97M-V. Its metal has taken up no more water there, so the other levels include any that it then binds.", "cluster": {"centre": "Al6", "centre's_charge": 1.55, "centre's_neighbours": [{"atoms": "Al6–N5", "group": "NH₂(Al), which leaves", "length_ang": 1.929, "bond_order": 0.43, "charge": -1.07, "hydrogen_bonds_accepted": 0}, {"atoms": "Al6–O7", "group": "OH", "length_ang": 1.746, "bond_order": 0.65, "charge": -0.99, "hydrogen_bonds_accepted": 0, "angle_from_the_leaving_atom": 110}, {"atoms": "Al6–O8", "group": "OH", "length_ang": 1.745, "bond_order": 0.66, "charge": -0.99, "hydrogen_bonds_accepted": 0, "angle_from_the_leaving_atom": 112}, {"atoms": "Al6–O9", "group": "OH", "length_ang": 1.787, "bond_order": 0.53, "charge": -0.9, "hydrogen_bonds_accepted": 1, "angle_from_the_leaving_atom": 99}], "highest_filled_eV": -10.821, "lowest_empty_eV": 0.446}, "etchant_with_its_waters": {"molecules": "H₂PO₄⁻ + 3 H₂O", "highest_filled_eV": -10.132}}, "mechanism": "binding first: the metal takes a new group, beside its waters or in place of one, and the bond breaks afterwards", "lowest_path_found": [{"point": "the reactants' complex", "molecules": "Al₂H₉NO₆ + H₂PO₄⁻ + 3 H₂O", "free_energy_at_25_C_kJ_per_mol": {"ωB97M-V": -19.4, "PBE0-D3(BJ)": -30.9, "r²SCAN-D4": -32.2, "LC-ωPBE-D3(BJ)": -22.3, "ωB97M-V in C-PCM": -23.7}, "energy_without_thermal_terms_by_ωB97M-V_kJ_per_mol": -93.9, "centre": "Al6", "centre's_charge": 1.57, "centre's_neighbours": [{"atoms": "Al6–N5", "group": "NH₂(Al), which leaves", "length_ang": 1.9, "bond_order": 0.47, "charge": -1.06, "hydrogen_bonds_accepted": 0}, {"atoms": "Al6–O7", "group": "OH₂", "length_ang": 1.809, "bond_order": 0.46, "charge": -0.77, "hydrogen_bonds_accepted": 0, "angle_from_the_leaving_atom": 111}, {"atoms": "Al6–O8", "group": "OH", "length_ang": 1.754, "bond_order": 0.61, "charge": -0.92, "hydrogen_bonds_accepted": 1, "angle_from_the_leaving_atom": 111}, {"atoms": "Al6–O9", "group": "OH", "length_ang": 1.744, "bond_order": 0.64, "charge": -0.94, "hydrogen_bonds_accepted": 1, "angle_from_the_leaving_atom": 105}]}, {"point": "saddle 1", "what": "Between the two ends of its descents, Al6–O10 forms.", "unstable_mode_per_cm": "100i", "that_mode_mostly_changes": ["Al6–O10"], "free_energy_at_25_C_kJ_per_mol": {"ωB97M-V": -2.6, "PBE0-D3(BJ)": 1.3, "r²SCAN-D4": -10.3, "LC-ωPBE-D3(BJ)": -2.4, "ωB97M-V in C-PCM": -12.2}, "energy_without_thermal_terms_by_ωB97M-V_kJ_per_mol": -85.3, "centre": "Al6", "centre's_charge": 1.47, "centre's_neighbours": [{"atoms": "Al6–N5", "group": "NH₂(Al), which leaves", "length_ang": 1.932, "bond_order": 0.44, "charge": -1.05, "hydrogen_bonds_accepted": 0}, {"atoms": "Al6–O7", "group": "OH", "length_ang": 1.785, "bond_order": 0.54, "charge": -0.92, "hydrogen_bonds_accepted": 1, "angle_from_the_leaving_atom": 117}, {"atoms": "Al6–O8", "group": "OH", "length_ang": 1.764, "bond_order": 0.64, "charge": -0.99, "hydrogen_bonds_accepted": 0, "angle_from_the_leaving_atom": 115}, {"atoms": "Al6–O9", "group": "OH", "length_ang": 1.815, "bond_order": 0.52, "charge": -0.94, "hydrogen_bonds_accepted": 1, "angle_from_the_leaving_atom": 100}, {"atoms": "Al6–O10", "group": "O(P)", "length_ang": 2.451, "bond_order": 0.2, "charge": -1.0, "hydrogen_bonds_accepted": 1, "angle_from_the_leaving_atom": 81}]}, {"point": "intermediate 1", "what": "an intermediate with the bond whole, and a new group other than water on the metal", "molecules": "Al₂H₁₁PNO₁₀⁻ + 3 H₂O", "free_energy_at_25_C_kJ_per_mol": {"ωB97M-V": -40.9, "PBE0-D3(BJ)": -43.6, "r²SCAN-D4": -48.9, "LC-ωPBE-D3(BJ)": -42.8, "ωB97M-V in C-PCM": -51.8}, "energy_without_thermal_terms_by_ωB97M-V_kJ_per_mol": -120.4, "centre": "Al6", "centre's_charge": 1.47, "centre's_neighbours": [{"atoms": "Al6–N5", "group": "NH₂(Al), which leaves", "length_ang": 1.939, "bond_order": 0.44, "charge": -1.05, "hydrogen_bonds_accepted": 0}, {"atoms": "Al6–O7", "group": "OH", "length_ang": 1.762, "bond_order": 0.65, "charge": -0.98, "hydrogen_bonds_accepted": 0, "angle_from_the_leaving_atom": 123}, {"atoms": "Al6–O8", "group": "OH₂", "length_ang": 1.97, "bond_order": 0.34, "charge": -0.73, "hydrogen_bonds_accepted": 0, "angle_from_the_leaving_atom": 91}, {"atoms": "Al6–O9", "group": "OH₂", "length_ang": 1.972, "bond_order": 0.35, "charge": -0.74, "hydrogen_bonds_accepted": 0, "angle_from_the_leaving_atom": 86}, {"atoms": "Al6–O10", "group": "O(P)", "length_ang": 1.774, "bond_order": 0.53, "charge": -1.02, "hydrogen_bonds_accepted": 0, "angle_from_the_leaving_atom": 114}]}, {"point": "saddle 2", "what": "Between the two ends of its descents, Al6–N5 breaks.", "unstable_mode_per_cm": "108i", "that_mode_mostly_changes": ["N5–Al6"], "free_energy_at_25_C_kJ_per_mol": {"ωB97M-V": 3.1, "PBE0-D3(BJ)": -0.2, "r²SCAN-D4": -6.8, "LC-ωPBE-D3(BJ)": 6.6, "ωB97M-V in C-PCM": -18.7}, "energy_without_thermal_terms_by_ωB97M-V_kJ_per_mol": -68.7, "centre": "Al6", "centre's_charge": 1.5, "centre's_neighbours": [{"atoms": "Al6–N5", "group": "NH₂(Al), which leaves", "length_ang": 2.908, "bond_order": 0.13, "charge": -1.07, "hydrogen_bonds_accepted": 0}, {"atoms": "Al6–O7", "group": "OH", "length_ang": 1.774, "bond_order": 0.57, "charge": -0.95, "hydrogen_bonds_accepted": 1, "angle_from_the_leaving_atom": 172}, {"atoms": "Al6–O8", "group": "OH", "length_ang": 1.743, "bond_order": 0.66, "charge": -0.98, "hydrogen_bonds_accepted": 0, "angle_from_the_leaving_atom": 76}, {"atoms": "Al6–O9", "group": "OH₂", "length_ang": 1.835, "bond_order": 0.43, "charge": -0.75, "hydrogen_bonds_accepted": 0, "angle_from_the_leaving_atom": 74}, {"atoms": "Al6–O10", "group": "O(P)", "length_ang": 1.772, "bond_order": 0.51, "charge": -1.01, "hydrogen_bonds_accepted": 0, "angle_from_the_leaving_atom": 81}]}, {"point": "the products' complex", "molecules": "AlH₄PO₇²⁻ + AlH₁₁NO₅⁺ + H₂O", "free_energy_at_25_C_kJ_per_mol": {"ωB97M-V": -88.2, "PBE0-D3(BJ)": -79.5, "r²SCAN-D4": -96.9, "LC-ωPBE-D3(BJ)": -86.5, "ωB97M-V in C-PCM": -91.6}, "energy_without_thermal_terms_by_ωB97M-V_kJ_per_mol": -166.2, "centre": "Al6", "centre's_charge": 1.52, "centre's_neighbours": [{"atoms": "Al6–N5", "group": "NH₃(Al), which leaves", "length_ang": 5.427, "bond_order": 0, "charge": -0.8, "hydrogen_bonds_accepted": 0}, {"atoms": "Al6–O7", "group": "OH", "length_ang": 1.775, "bond_order": 0.54, "charge": -0.92, "hydrogen_bonds_accepted": 1}, {"atoms": "Al6–O8", "group": "OH", "length_ang": 1.751, "bond_order": 0.64, "charge": -0.99, "hydrogen_bonds_accepted": 0}, {"atoms": "Al6–O9", "group": "OH", "length_ang": 1.77, "bond_order": 0.56, "charge": -0.94, "hydrogen_bonds_accepted": 1}, {"atoms": "Al6–O14", "group": "O(P)", "length_ang": 1.768, "bond_order": 0.55, "charge": -1.04, "hydrogen_bonds_accepted": 0}], "imaginary_modes_counted_as_real_per_cm": ["85i"]}], "barrier": {"at_25_C_kJ_per_mol": {"ωB97M-V": 44.0, "PBE0-D3(BJ)": 43.4, "r²SCAN-D4": 42.1, "LC-ωPBE-D3(BJ)": 49.4, "ωB97M-V in C-PCM": 33.1}, "range_over_the_methods_kJ_per_mol": 16.3, "that_range_as_percent_of_ωB97M-V's_barrier": 37, "by_ωB97M-V_it_runs": "from intermediate 1 to saddle 2", "its_parts_by_ωB97M-V_kJ_per_mol": {"energy_in_a_vacuum": -37.9, "the_continuum": 89.7, "zero_point_energy": -9.2, "thermal_enthalpy": -0.9, "minus_T_times_entropy": 2.4}, "the_same_rise_by_the_structures'_B3LYP-D4_kJ_per_mol": 48.1}, "rates": [{"celsius": 25, "barrier_by_ωB97M-V_kJ_per_mol": 44.0, "log10_of_the_rate_per_second_with_1_mol_per_L_of_etchant": {"ωB97M-V": 5.1, "PBE0-D3(BJ)": 5.2, "r²SCAN-D4": 5.4, "LC-ωPBE-D3(BJ)": 4.1, "ωB97M-V in C-PCM": 7.0}}, {"celsius": 80, "barrier_by_ωB97M-V_kJ_per_mol": 44.3, "log10_of_the_rate_per_second_with_1_mol_per_L_of_etchant": {"ωB97M-V": 6.3, "PBE0-D3(BJ)": 6.4, "r²SCAN-D4": 6.6, "LC-ωPBE-D3(BJ)": 5.5, "ωB97M-V in C-PCM": 7.9}}, {"celsius": 160, "barrier_by_ωB97M-V_kJ_per_mol": 44.7, "log10_of_the_rate_per_second_with_1_mol_per_L_of_etchant": {"ωB97M-V": 7.6, "PBE0-D3(BJ)": 7.6, "r²SCAN-D4": 7.8, "LC-ωPBE-D3(BJ)": 6.9, "ωB97M-V in C-PCM": 8.9}}], "net_reaction": {"about": "That bond's reaction with the neutral reagent, between separate molecules in the continuum with no explicit water, each at 1 mol/L but for water, which is pure. The form of [OH][Al]([OH])(<-[OH2])[NH][Al]([OH])([OH])<-[OH2] that is used has NH₂(Al)(Al) and OH(Al) in place of the named form's NH(Al)(Al) and OH₂(Al), since none was found that is clearly lower by ωB97M-V. The form of [NH2][Al]([OH])([OH])<-[OH2] that is used has NH₃(Al) and OH(Al) in place of the named form's NH₂(Al) and OH₂(Al), since none was found that is clearly lower by ωB97M-V. Against eight measured equilibria, ωB97M-V's net reactions are 28 kJ/mol (109%) too favourable for the four in which HF replaces a borate's OH, and 6 (47%) off on average for the rest.", "smiles": "O=P(O)(O)O + [OH][Al]([OH])(<-[OH2])[NH][Al]([OH])([OH])<-[OH2] >> O=P(O)(O)[O][Al]([OH])([OH])<-[OH2] + [NH2][Al]([OH])([OH])<-[OH2]", "free_energy_at_25_C_kJ_per_mol": {"ωB97M-V": -73.1, "PBE0-D3(BJ)": -68.0, "r²SCAN-D4": -70.6, "LC-ωPBE-D3(BJ)": -70.5, "CCSD(T)": -77.5, "ωB97M-V in C-PCM": -72.9}, "energy_without_thermal_terms_by_ωB97M-V_kJ_per_mol": -74.7}, "other_saddles_or_held_points": {"about": "These are the structures' own B3LYP-D4 energies, with no thermal terms, above the reactants' complex. None is on the paths above.", "list": [{"between": ["the reactants' complex", "an intermediate with the bond whole, and a new group other than water on the metal"], "is_a_saddle": true, "energy_kJ_per_mol": 38.0, "changing_bonds_ang": ["Al–O 2.60"]}, {"between": ["intermediate 1", "an intermediate with the bond whole, and a new group other than water on the metal"], "is_a_saddle": true, "energy_kJ_per_mol": 40.7, "changing_bonds_ang": ["O–H 1.18", "O–H 1.25"]}]}, "starts_in_the_search": 10287, "series": ["M(OH)₂(H₂O)–NHM(OH)₂(H₂O), in which what changes is the element M", "Al(OH)₂(H₂O)–NHAl(OH)₂(H₂O) with each etchant"], "structures_ang": {"the separate cluster": ["O 1.614 1.136 1.628", "Al 1.517 0.508 0.015", "O 2.827 0.975 -1.020", "O 1.413 -1.341 0.063", "N -0.236 0.937 -0.591", "Al -1.730 -0.054 0.120", "O -2.126 0.526 1.719", "O -3.175 0.139 -0.840", "O -1.031 -1.698 0.063", "H 2.448 1.080 2.113", "H 1.915 -1.864 -0.584", "H -0.255 0.839 -1.614", "H 0.401 -1.661 0.070", "H -0.409 1.936 -0.425", "H -1.412 0.585 2.367", "H -3.188 -0.247 -1.725", "H -1.440 -2.419 0.561", "H 2.867 0.623 -1.920"], "the reactants' complex": ["O 1.601 0.642 1.099", "Al 1.810 0.800 -0.641", "O 0.944 2.173 -1.343", "O 3.495 0.897 -1.104", "N 1.023 -0.768 -1.426", "Al -0.823 -1.195 -1.275", "O -1.625 -0.180 -0.010", "O -1.050 -2.804 -0.612", "O -1.501 -0.831 -2.839", "O -0.835 -3.188 1.972", "P -0.306 -1.908 2.768", "O -0.215 -2.281 4.212", "O 1.139 -1.638 2.159", "O -1.205 -0.718 2.433", "O -0.448 1.602 -3.680", "O -0.477 1.878 2.540", "O -1.401 2.393 -0.029", "H 0.979 1.234 1.567", "H 1.427 3.007 -1.426", "H 4.136 0.366 -0.613", "H 1.296 -0.721 1.720", "H 1.263 -0.757 -2.424", "H -1.472 -0.421 0.983", "H -0.655 -3.552 -1.081", "H -2.457 -0.906 -2.962", "H -0.918 -3.048 0.975", "H -1.594 0.838 -0.073", "H 1.549 -1.565 -1.047", "H 0.064 1.834 -2.872", "H -0.868 0.742 -3.446", "H -0.426 2.269 3.424", "H -0.771 0.938 2.661", "H -1.135 2.440 0.916", "H -0.543 2.429 -0.528"], "saddle 1": ["O -3.373 -0.210 0.779", "Al -1.699 -0.035 0.239", "O -2.366 0.051 -1.616", "O -0.971 1.600 0.167", "N -0.623 -1.547 -0.285", "Al 1.166 -1.341 -0.986", "O 1.640 0.297 -1.515", "O 2.350 -2.471 -0.328", "O 0.916 -2.020 -2.650", "O 1.516 -0.328 1.219", "P 2.205 1.001 1.523", "O 3.094 1.377 0.255", "O 1.066 2.125 1.602", "O 3.040 1.090 2.757", "O -0.831 1.880 3.653", "O -0.956 -0.300 2.045", "O -0.937 -0.488 -3.724", "H -3.498 -0.293 1.733", "H -3.026 0.726 -1.836", "H -0.555 -2.179 0.519", "H -0.971 2.031 -0.697", "H -1.128 -2.089 -0.992", "H 1.800 0.387 -2.464", "H 2.615 -2.242 0.573", "H 0.677 -2.955 -2.705", "H -0.211 -1.095 -3.374", "H 2.613 1.024 -0.579", "H 0.263 1.941 0.977", "H -0.046 2.120 3.114", "H -1.793 -0.099 -2.439", "H 0.035 -0.379 1.895", "H -1.054 0.448 2.690", "H -0.474 0.282 -4.087", "H -0.483 1.690 4.538"], "intermediate 1": ["O -1.865 -1.694 -0.101", "Al -2.083 -0.528 1.229", "O -0.849 -0.615 2.475", "O -3.731 -0.684 1.791", "N -1.715 1.143 0.377", "Al -0.198 1.219 -0.828", "O -0.020 2.459 -2.067", "O 0.787 2.386 0.415", "O -1.259 0.058 -2.019", "O 1.039 -0.011 -0.501", "P 1.701 -1.387 -0.790", "O 0.657 -2.486 -0.249", "O 2.958 -1.553 0.038", "O 1.919 -1.596 -2.276", "O 0.147 -0.863 -4.050", "O 3.425 -0.212 2.272", "O 1.121 1.206 2.686", "H -2.481 -2.436 -0.175", "H -0.838 -1.360 3.090", "H -3.974 -0.255 2.622", "H -2.552 1.403 -0.157", "H -1.629 1.864 1.100", "H -0.465 2.289 -2.907", "H 0.941 1.975 1.339", "H -0.783 -0.272 -2.839", "H -1.571 -0.738 -1.514", "H -0.304 -2.200 -0.237", "H 0.439 3.280 0.552", "H 0.875 -1.147 -3.414", "H 0.527 -0.142 -4.574", "H 3.249 -0.706 1.417", "H 4.161 0.384 2.070", "H 1.965 0.701 2.571", "H 0.403 0.518 2.654"], "saddle 2": ["O -1.882 -1.945 -3.707", "Al -0.783 -1.563 -2.390", "O -1.704 -0.826 -1.017", "O 0.059 -3.013 -1.765", "N 0.520 -0.336 -2.769", "Al 1.253 1.197 -0.409", "O 1.548 2.297 0.951", "O 2.380 1.734 -1.627", "O -0.547 1.467 -0.644", "O 1.477 -0.436 0.242", "P 0.932 -1.504 1.207", "O 1.156 -2.896 0.514", "O -0.641 -1.284 1.316", "O 1.529 -1.491 2.570", "O -1.864 2.694 1.228", "O 1.436 1.198 3.420", "O -1.286 0.854 3.110", "H -2.665 -2.477 -3.514", "H -2.670 -0.878 -1.026", "H -0.383 -3.866 -1.876", "H 1.391 -0.712 -3.149", "H 0.256 0.450 -3.364", "H 2.252 2.948 0.840", "H -1.206 0.071 2.528", "H -1.036 1.993 0.074", "H -1.095 0.636 -0.832", "H 0.722 -2.973 -0.431", "H 2.323 1.258 -2.465", "H -1.680 2.075 1.989", "H -1.450 3.535 1.475", "H 1.531 1.634 2.531", "H 1.580 0.246 3.226", "H -0.342 1.049 3.337", "H -1.112 -1.137 0.425"], "the products' complex": ["O -0.084 -1.480 -1.421", "Al -0.960 -1.217 0.324", "O -1.053 -3.277 0.306", "O 0.728 -1.244 1.046", "N -2.739 -1.300 -0.700", "Al 1.599 1.718 -1.937", "O 1.958 -0.021 -1.915", "O 2.376 2.615 -3.224", "O -0.151 1.715 -2.206", "O 0.464 2.181 1.562", "P 1.936 2.121 1.151", "O 2.440 0.615 1.327", "O 2.862 3.018 1.922", "O 2.048 2.433 -0.385", "O -0.641 0.638 3.588", "O -1.035 0.686 0.051", "O -1.785 -1.220 1.949", "H -0.600 -1.458 -2.240", "H -1.173 -3.658 1.192", "H 0.738 -1.643 1.926", "H 0.756 -0.917 -1.602", "H -3.067 -2.255 -0.868", "H 2.725 -0.309 -1.402", "H -2.716 -0.838 -1.614", "H -3.481 -0.830 -0.175", "H -0.572 2.557 -2.425", "H 1.718 -0.111 1.176", "H 3.292 2.892 -3.093", "H -0.184 1.216 2.935", "H -1.078 -0.049 3.020", "H -0.802 1.047 -0.857", "H -0.488 1.254 0.685", "H -0.285 -3.728 -0.079", "H -2.747 -1.149 1.981"]}, "run_times": ["search by a learned potential (OrbMol-v2) plus a model of solvation (34 atoms): 954 s on 32 vCPUs (Intel Xeon).", "convergence of saddles, with the descents to their ends, by B3LYP-D4 in C-PCM water, in PySCF, 6 runs (34 atoms): 452 to 1,380 s each on 16 vCPUs (AMD EPYC, Intel Xeon).", "relaxation of the lowest candidates by B3LYP-D4 in C-PCM water, in PySCF, 7 runs (34 atoms): 302 to 891 s each on 16 vCPUs (AMD EPYC, Intel Xeon).", "search by a learned potential (OrbMol-v2) plus a model of solvation, 11 runs (11 to 34 atoms): 48 to 2,252 s each on 16 vCPUs (AMD EPYC).", "vibrations by B3LYP-D4 in C-PCM water, in PySCF, 6 runs (34 atoms): 1,274 to 1,858 s each on 32 vCPUs (AMD EPYC, Intel Xeon).", "def2-TZVPD single points in PySCF, in four functionals in SMD water, and in ωB97M-V also in C-PCM and a vacuum, 10 runs (34 atoms): 1,322 to 2,033 s each on 8 vCPUs (AMD EPYC, Intel Xeon).", "relaxation of the lowest candidates by B3LYP-D4 in C-PCM water, in PySCF, 2 runs (15 to 18 atoms): 235 to 295 s each on 8 vCPUs (AMD EPYC, Intel Xeon).", "vibrations by B3LYP-D4 in C-PCM water, in PySCF, 3 runs (15 to 18 atoms): 205 to 231 s each on 16 vCPUs (AMD EPYC).", "relaxation of the lowest candidates by B3LYP-D4 in C-PCM water, in PySCF, 3 runs (8 to 16 atoms): 66 to 199 s each on 4 vCPUs (AMD EPYC).", "search by a learned potential (OrbMol-v2) plus a model of solvation (8 atoms): 161 s on 4 vCPUs (AMD EPYC).", "vibrations by B3LYP-D4 in C-PCM water, in PySCF, 2 runs (8 to 11 atoms): 79 to 144 s each on 4 vCPUs (AMD EPYC, Intel Xeon).", "def2-TZVPD single points in PySCF, in four functionals in SMD water, and in ωB97M-V also in C-PCM and a vacuum, 5 runs (8 to 18 atoms): 117 to 391 s each on 4 vCPUs (AMD EPYC, Intel Xeon)."]}